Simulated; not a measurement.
{"formula": "Fe2PdP", "space_group": "Cmcm", "property": "magnetocrystalline anisotropy and orbital moments", "method": {"name": "r²SCAN with spin–orbit coupling, in the projected form, by second variation, summed by tetrahedra, without the spins' canting", "program": "dft", "known_error": "On 20 ferromagnetic metals in our tests, given their measured structures and orders, it had the measured easy direction for 16 and the anisotropy constant within a factor of two for 10, but another order can reverse its sign. r²SCAN has no unique form for spins that can tilt. On 60 random magnets with small cells, in the DFT code but with smearing, older PAW data and coarser k-meshes, the spin–orbit part in its multicollinear form, which we trust less, differed from the projected form's by a median of 21%, and had the other sign for 6."}, "notes": ["The anisotropy is for 0 K, and includes the dipolar energy. We haven't tested the orbital moments against measurements.", "The remaining notes are on the crystal's structure and ground state.", "r²SCAN puts the magnetic metals Cr, Fe and Co too low in energy beside many of their compounds, so one that has been made can seem unstable, most of all where that element is among its competing phases.", "r²SCAN can give a metal moments that are too large, or that the real one lacks, and can choose the wrong order."], "caution": "The crystal's structure or ground state is in some doubt; see the notes after the results.", "structure": {"cell": {"a": 3.639, "b": 8.548, "c": 6.534}, "sites": [["Fe", "8f", 0, 0.1393, 0.06], ["Pd", "4c", 0, 0.4409, 0.25], ["P", "4c", 0, 0.7274, 0.25]], "relaxed_in": "r²SCAN", "starting_structure": "a guess, made by putting other elements into another crystal's structure, and relaxing or resizing it with learned potentials"}, "values": {"anisotropy_constant_MJ_per_m3": 0.42, "anisotropy_energy_meV_per_magnetic_atom": 0.066, "easy_axis": "[1 −3 0]", "hard_axis": "[1 0.06 0]", "direction_is_clear_of_the_k_point_error": true, "orbital_moments_μB": {"spins along [1 −3 0]": {"Fe": 0.053, "Pd": 0.003}, "spins along c": {"Fe": 0.041, "Pd": 0.004}}}, "ground_state": {"method": "r²SCAN", "program": "dft", "energy_above_hull_meV_per_atom": 91, "magnetic_order": "antiferromagnetic"}, "notes_on_the_results": {"notes": ["In the calculated order, spins are parallel out to 2.51 Å, and opposed in half of the Fe–Fe pairs at 2.74 Å and in all at 3.64 Å. The real crystal's pattern can be another.", "Spin–orbit coupling is added to the collinear state by second variation. In r²SCAN the spin moments within atomic spheres are Fe ±2.59 μB.", "The easiest direction is [1 −3 0]. Spins along c cost 0.066 meV per magnetic atom more, and along [1 0.06 0], the hardest, 0.115. The barrier between the first two is K = 0.42 MJ/m³, to within about 0.02 from the k-points and how they are summed. The order has less symmetry than the crystal, and this is for the domain whose spins are reversed by the shortest step along [1 −1 0] and kept by that along [110].", "In meV per magnetic atom, the energy along c less that along [1 −3 0] is made of +0.087 from spin–orbit coupling in second variation with smearing, +0.001 from removing the smearing and −0.023 from the dipolar fields between the atoms (without a sample's shape). Half the change in each element's spin–orbit energy is Fe +0.212, Pd −0.133, P +0.010. That splits what two elements cause together equally between them, and would add up to the first part if second order were exact.", "Orbital moments are means over a site's atoms, projected on orthogonalised (Löwdin) atomic orbitals, in second variation, and positive where parallel to the atom's spin.", "The dipolar part is summed over the spin density of the run without spin–orbit coupling. It leaves out each atom's field on itself, taking an atom to be all the points that lie nearest to it.", "In its projected form, r²SCAN sees the spin density only along the direction that is being tested, so a tilt of the spins away from that direction has no exchange field. Symmetry lets the spins cant when they lie along some of these directions. The projected form leaves out the energy of that canting, which can exceed the whole anisotropy, and reverse its sign.", "The finest k-mesh has 1,760 points. The directions' energies are summed on it by tetrahedra, which have no smearing but converge more slowly with the k-mesh. The density, the spin and orbital moments and the elements' shares have a Gaussian smearing of 0.1 eV. The PAW data and the cutoff, of 561 eV, are the defaults of the DFT code.", "The remaining notes are on the crystal's structure and ground state.", "In its magnetic order, a distortion strains the crystal by up to 0.8% and shifts atoms by up to 0.05 Å, which is averaged out in the structure that is given."]}, "run_times": {"this_property": ["r²SCAN single point (16 atoms, 220 k-points, spin-polarised): 25 s on 8 vCPUs (Intel Xeon).", "NumPy and SciPy, dipolar sum over the spin density: 6 s on 8 vCPUs (Intel Xeon).", "r²SCAN single point with force-theorem magnetic anisotropy, continued from the converged state (16 atoms, 220 k-points, 1,760-point k-mesh for the non-self-consistent bands, spin-polarised): 10 min on 8 vCPUs (Intel Xeon).", "Together these used 84 vCPU-minutes."]}}